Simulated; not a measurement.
{"formula": "Rb2Zn(SeO3)2", "space_group": "R-3m", "property": "electric field gradients and quadrupole couplings", "method": {"name": "r²SCAN", "program": "dft", "known_error": "In our tests on 74 crystals, 83 quadrupole couplings of various elements lay typically 10% from the measured ones, and within 25% four times in five, though small ones can be far off."}, "notes": ["The gradients are for atoms at rest. Vzz is the tensor's principal value of largest size. A coupling is the size of eQVzz/h, for the isotope's tabulated quadrupole moment Q (Stone, IAEA, INDC(NDS)-0833, 2021).", "The remaining notes are on the crystal's structure and ground state.", "The gap in r²SCAN is typically 20 to 30% too narrow, by our tests."], "structure": {"cell": {"a": 5.572, "c": 19.463}, "sites": [["Rb", "6c", 0, 0, 0.1952], ["Zn", "3a", 0, 0, 0], ["Se", "6c", 0, 0, 0.3663], ["O", "18h", 0.16, 0.84, 0.5967]], "relaxed_in": "r²SCAN", "starting_structure": "a calculated one, made by putting other elements into a structure from the Materials Project or the Crystallography Open Database and relaxing it with the learned potential PET-OMat"}, "values": {"sites": {"Rb": {"Vzz_1e21_V_per_m2": -3.29, "asymmetry": 0.0, "isotope": "87Rb", "quadrupole_coupling_size_MHz": 10.6, "highest_NQR_line_MHz": 5.31}, "Zn": {"Vzz_1e21_V_per_m2": -0.23, "asymmetry": 0.0, "Vzz_axis": "along c", "isotope": "67Zn", "quadrupole_coupling_size_MHz": 0.681, "highest_NQR_line_MHz": 0.204}, "Se": {"Vzz_1e21_V_per_m2": -34.8, "asymmetry": 0.0}, "O": {"Vzz_1e21_V_per_m2": 13.5, "asymmetry": 0.18, "isotope": "17O", "quadrupole_coupling_size_MHz": 8.35, "highest_NQR_line_MHz": 2.49}}}, "ground_state": {"method": "r²SCAN", "program": "dft", "energy_above_hull_meV_per_atom": 0, "magnetic_order": "none"}, "run_times": {"this_property": ["r²SCAN single point with electric field gradients (11 atoms, 245 k-points): 8 s on 4 vCPUs (Intel Xeon)."]}}